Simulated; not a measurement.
{"formula": "Si", "space_group": "Fd-3m", "property": "point defect", "of": {"defect": "Si vacancy"}, "method": {"name": "HSE06 supercell at one k-point, with the atoms relaxed from where r²SCAN left them after a search in PBEsol, and corrected for its size, with r²SCAN's changes of energy in a larger supercell of 256 atoms", "program": "VASP 6.6.1, with our DFT code for the band gap and the permittivities, our DFT code for the step to the valence-band top, and pydefect 0.10.1 for the correction", "known_error": "This sort of defect wasn't checked systematically, but donors' levels deeper than 0.1 eV were 0.3 eV from measured ones on average, and anion vacancies' 0.5 eV; those tests had no larger supercell and no relaxation in the hybrid. Any check of this hybrid's levels against measurement, here or in the notes, used r²SCAN's step from the supercell's highest filled level to the valence-band top. None was repeated with the hybrid's own step, which is used here. That step is calculated in our DFT code, and is taken to be the same in VASP. None of our checks against measurement used the larger supercell that is used here, or its k-point."}, "caution": "Some of these results are doubtful; see the notes after them.", "values": {"host_band_gap_eV": 1.15, "stable_charges": null, "transition_levels": [{"charges": "+2/+1", "above_valence_band_eV": null, "below_conduction_band_eV": null}, {"charges": "+1/0", "above_valence_band_eV": null, "below_conduction_band_eV": null}, {"charges": "0/-1", "above_valence_band_eV": 0.79, "below_conduction_band_eV": 0.36}, {"charges": "-1/-2", "above_valence_band_eV": null, "below_conduction_band_eV": null}]}, "structure": {"origin_choice": 2, "cell": {"a": 5.444}, "sites": [["Si", "8a", 0.125, 0.125, 0.125]], "relaxed_in": "r²SCAN", "starting_structure": "a measured one from the Crystallography Open Database"}, "ground_state": {"method": "r²SCAN", "program": "our DFT code", "energy_above_hull_meV_per_atom": 0, "magnetic_order": "none"}, "notes_on_the_results": {"notes": ["In silicon the first supercell misses the pairing of the vacancy's bonds. The larger one starts from its structures, and may miss that too, so +1 can come out stable, which it isn't.", "Charges from +2 to −4 were calculated, in a supercell of 54 atoms whose images lie 11.5 Å apart. There, at one mean-value k-point, away from Γ, VASP relaxed 24 defect structures with PBEsol, and then, with r²SCAN, the best at each charge that the defect held. A relaxation stops, often at its first step in the second functional, once it is predicted to gain under 4 meV more in the first or 8 meV in the second, and that gain is counted. One that runs out of steps may have up to 50 meV left. The size correction (after Kumagai and Oba) uses a static permittivity of 11.7.", "VASP then relaxed the perfect cell and seven of the defect's structures in HSE06, on the same lattice. The perfect cell's atoms hardly moved. The valence-band top is the perfect cell's highest level, moved by HSE06's own step from its k-point to the true top, and the gap of 1.1 eV is HSE06's by our DFT code. The step from the perfect cell's highest filled level to the valence-band top is 0.23 eV, by two HSE06 runs in our DFT code on r²SCAN's structures: the perfect supercell at its one k-point, and the crystal's own cell on a k-mesh. Having only one k-point shifts that level, usually downwards through the exact exchange, and counting the step from it cancels that error.", "With r²SCAN, VASP also relaxed the states that come within 1 eV of being stable in a larger supercell, of 256 atoms whose images lie 18.9 Å apart, and corrected them likewise. That changed their energies by +0.02 eV at +2, +0.36 eV at +1, +0.22 eV at 0, +0.22 eV at −1, +0.16 eV at −2 and +0.12 eV at −3. That cell is body-centred cubic, and its one k-point, the zone's corner P, at (¼, ¼, ¼), keeps the whole symmetry of a tetrahedral site. The first cell's k-point doesn't, and so it splits degenerate levels, and can lower a defect's energy and distort it falsely. So a distortion that is described here may be partly or wholly false. HSE06 wasn't run in that cell, and its energies at those charges are given the same changes. A still larger cell might move a level by up to as much again, either way.", "The structure changes from the first supercell to the larger, by about 0.5 Å at a charge of 0. So that change of energy includes a change of form, which the hybrid may not share, and the levels beside such a charge are less sure.", "So near a band edge, and at so high a charge, (+2/+1) and (−1/−2) may not lie in the gap at all, given the error of the correction for the cell's size. An error the other way could merge such a level with (+1/0), which lies within 0.1 eV of it. That leaves the list of stable charges and the levels (+2/+1), (+1/0) and (−1/−2) unsettled.", "As the Fermi level rises through the gap, the defect's charge seems to go from +2 to +1, then 0, then −1, then −2. (+2/+1) isn't settled, and came out 0.20 eV above the valence-band top and 0.95 eV below the conduction-band bottom. (+1/0) isn't settled, and came out 0.28 eV above the valence-band top and 0.87 eV below the conduction-band bottom. (0/−1) lies 0.79 eV above the valence-band top and 0.36 eV below the conduction-band bottom. (−1/−2) isn't settled, and came out 1.07 eV above the valence-band top and 0.08 eV below the conduction-band bottom.", "At a charge of 0, its 4 nearest Si (at first 2.36 Å away) move by up to 0.2 Å outwards and 0.3 Å inwards. At a charge of −1, with one unpaired electron and 57% of the atoms' spin on three Si, its 4 nearest Si (at first 2.36 Å away) move by up to 0.4 Å inwards. At a charge of +1, with one unpaired electron and 67% of the atoms' spin on two Si, its 4 nearest Si (at first 2.36 Å away) move about 0.1 Å outwards. At a charge of −2, its 4 nearest Si (at first 2.36 Å away) move by 0.2 to 0.5 Å inwards. At a charge of +2, its 4 nearest Si (at first 2.36 Å away) move by 0.1 to 0.4 Å outwards.", "The defect's own relaxation in HSE06 gained 0.01 eV at +2, 0.01 eV at +1, 0.02 eV at 0, 0.03 eV at −1, 0.01 eV at −2, 0.01 eV at −3 and 0.01 eV at −4.", "No figures are given for its capture of a hole at a charge of −1, since the atoms' relaxation between the two charges was calculated only in the first supercell, whose k-point can distort them falsely.", "The remaining notes are on the crystal's structure and ground state.", "At its size, the gap in r²SCAN is typically 20 to 40% too narrow, by our tests, and can be under half the real one."]}, "run_times": {"this_property": ["Our DFT code, r²SCAN single point (2 atoms, 6×6×6 k-mesh): 5 s on 4 vCPUs (Intel Xeon).", "Our DFT code, HSE06 single point with band energies (2 atoms, 7×7×7 k-mesh, bands at 3 k-points): 4 s on 16 vCPUs (Intel Xeon).", "Our DFT code, r²SCAN single point with band energies (2 atoms, 432 k-points, bands at 4 k-points): 5 s on 4 vCPUs (Intel Xeon).", "Our DFT code, r²SCAN DFPT Γ-point phonons, permittivity and Born charges with their ground state (2 atoms, 7×7×7 k-mesh, 12×12×12 k-mesh for the density and further k-points of its own for the field's response): 14 s on 4 vCPUs (Intel Xeon).", "pydefect, finite-size charge corrections, 38 runs: 2 to 5 s each on 4 vCPUs (AMD EPYC), summing to 1.7 min.", "Our DFT code, HSE06 single point of the perfect supercell for the step to the valence-band top (54 atoms, 1 k-point): 16 s on 16 vCPUs (Intel Xeon).", "Our DFT code, HSE06 single point with band edges for the step to the valence-band top (2 atoms, 576 k-points): 12 s on 16 vCPUs (Intel Xeon).", "Its runs, timed or not, include those on the perfect crystal, and the semilocal search for the defect's structures."]}}